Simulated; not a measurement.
{"material": "P6₂22 NbSi₂(0001) on P6₃/mmc Zn(0001)", "family": "joints between two conductors", "design": {"substrate": "Zn", "film": "NbSi2", "fit": 1}, "method": "One abrupt interface between two stoichiometric slabs in vacuum, at 0 K, with the film strained to the substrate. Indices are on the axes of each space group's standard setting. Each crystal was relaxed beforehand in r²SCAN+rVV10 in VASP. The learned potential PET-MAD ranked its faces and endings, and with D3 chose the arrangement, and but for magnetic metals and some other magnets set the film's thinning and inner displacements and each slab's far face, which DFT holds as they are. r²SCAN+rVV10 in our DFT code (PAW, 480 eV, dipole correction) relaxed up to 6 Å on each side of the interface, and the same atoms of each slab alone, for up to three pairs of endings. The values are those of the pair with the highest work of separation less the cost of its two cuts, which is the potential's less what the bare slabs gain in DFT.", "check_against_measurements": {"summary": "The works were compared with published values for 30 pairs. The 6 pairs of solid elements, whose values rest on estimated surface energies, were 0.27 J/m² off (root mean square), but the 24 of a metal on a carbide, nitride or boride, mostly measured as liquid drops and then raised by 28% (the median by which the solid metals' calculated surface energies exceed their liquids' measured surface tensions), were 1.3 J/m² too high on average, and their differences hardly beat predicting none (1.15 against 1.26 J/m²). The work functions of 41 faces, nearly all of elements, were 0.31 eV off, and 0.11 eV too low on average. Works between other compounds, and the distance, are unchecked. About a fifth of the library was added after this comparison: most of its magnets, ordered alloys and semimetals, every crystal of over 24 atoms, and those with Pr, Nd or a noble gas.", "properties": {"work of separation": {"bar": "missed, with an error in a change of 1.18 J/m², against a bar of 0.45 and 1.44 for predicting no change", "least_change_taken_as_resolved": "1.45 J/m²"}, "contact potential": {"bar": "missed, with an error in a change of 0.41 eV, against a bar of 0.30 and 0.82 for predicting no change", "least_change_taken_as_resolved": "0.45 eV"}}}, "warnings": ["Nothing tests how far the two crystals would react in time, or whether this interface could be grown. Other faces, endings or oxygen contents can give very different values."], "substrate": {"formula": "Zn", "space_group": "P6_3/mmc", "lattice_lengths_A": [2.628, 2.628, 4.727], "face": "(0001)", "cells_in_the_ending": 1, "outer_planes_before_relaxing": "Zn, Zn at 2.4 Å", "bare_work_function_eV": 4.26}, "film": {"formula": "NbSi2", "space_group": "P6_222", "lattice_lengths_A": [4.785, 4.785, 6.576], "face": "(0001)", "cells_in_the_ending": 1, "outer_planes_before_relaxing": "NbSi₂, NbSi₂ at 2.2 Å", "on_the_relaxed_bare_face": "each element's outermost atom lies at a depth of 0.0 Å for Si and 0.1 Å for Nb", "note": "The lattice lengths are the unstrained crystal's, and the bare levels the strained film's.", "bare_work_function_eV": 4.04}, "fit": "4 cells of NbSi₂(0001) on 13 of Zn(0001), with [11-20] along [7-5-20], in 77.7 Å² and 137 atoms; the film is strained by −1.0% and −1.0% in the plane and +0.6% along its normal", "values": {"work_of_separation_J_per_m2": 2.1, "shortest_distance_across_A": 2.43, "contact_potential_eV": -0.22}, "standard_errors": {}, "definitions": {"work_of_separation_J_per_m2": "The energy to part the interface into two relaxed slabs, with the film still strained.", "shortest_distance_across_A": "The shortest distance between an atom of the substrate and one of the film.", "contact_potential_eV": "The film's work function less the substrate's, on the bare faces that join."}, "search": ["the learned potential PET-MAD, with D3's dispersion, relaxed 32 placings, and has a work of separation of 2.59 J/m² for this one", "Zn ends, before relaxing and in one cell of its face, in Zn, Zn at 2.4 Å", "NbSi₂ ends, before relaxing and in one cell of its face, in NbSi₂, NbSi₂ at 2.2 Å", "NbSi₂ is chiral, and the search may have laid it in either hand"], "other_endings": [], "bonding": "shortest distance across 2.43 Å (Si–Zn, the film's atom first); contacts within 1.17 times their covalent radii and 0.7 Å of both atoms' shortest: Si–Zn 20.6 per nm² at 2.43–2.72 Å, Nb–Zn 20.6 per nm² at 2.70–3.16 Å", "structure": {"cell_A": [[-2.628, 9.103, 0.0], [-6.569, -6.827, 0.0], [0.0, 0.0, 35.84]], "symbols": "Zn Zn Zn Zn Zn Zn Zn Zn Zn Zn Zn Zn Zn Zn Zn Zn Zn Zn Zn Zn Zn Zn Zn Zn Zn Zn Zn Zn Zn Zn Zn Zn Zn Zn Zn Zn Zn Zn Zn Zn Zn Zn Zn Zn Zn Zn Zn Zn Zn Zn Zn Zn Zn Zn Zn Zn Zn Zn Zn Zn Zn Zn Zn Zn Zn Nb Si Si Nb Si Si Nb Si Si Nb Si Si Nb Si Si Nb Si Si Nb Si Si Nb Si Si Nb Si Si Nb Si Si Nb Si Si Nb Si Si Nb Si Si Nb Si Si Nb Si Si Nb Si Si Nb Si Si Nb Si Si Nb Si Si Nb Si Si Nb Si Si Nb Si Si Nb Si Si Nb Si Si", "substrate_atoms": 65, "positions_from_the_learned_potential_A": [[-3.95, -3.79, 6.59], [-5.26, -3.04, 8.97], [-3.94, -3.79, 11.26], [-5.21, -3.05, 13.44], [-6.64, 4.76, 16.33], [-5.26, -1.52, 6.59], [-6.57, -0.76, 8.97], [-5.26, -1.52, 11.26], [-6.49, -0.82, 13.87], [-4.89, -1.95, 16.29], [-6.58, 0.76, 6.59], [-7.89, 1.52, 8.97], [-6.57, 0.76, 11.26], [-7.9, 1.5, 13.45], [-6.66, 1.04, 15.74], [-2.64, -1.52, 6.59], [-3.95, -0.76, 8.97], [-2.63, -1.52, 11.26], [-3.91, -0.77, 13.48], [-2.48, -1.41, 15.78], [-3.95, 0.76, 6.59], [-5.26, 1.52, 8.97], [-3.94, 0.76, 11.26], [-5.24, 1.52, 13.58], [-4.15, 0.5, 15.82], [-5.26, 3.03, 6.59], [-6.57, 3.79, 8.97], [-5.26, 3.03, 11.26], [-6.66, 3.74, 13.97], [-4.91, 2.94, 15.81], [-1.32, 0.76, 6.59], [-2.63, 1.52, 8.97], [-1.31, 0.76, 11.26], [-2.61, 1.62, 13.97], [-1.68, 1.09, 16.33], [-2.64, 3.03, 6.59], [-3.95, 3.79, 8.97], [-2.63, 3.03, 11.26], [-3.96, 3.81, 13.47], [-2.43, 3.53, 16.26], [-3.95, 5.31, 6.59], [-5.26, 6.07, 8.97], [-3.94, 5.31, 11.26], [-5.3, 6.04, 13.59], [-4.1, 5.35, 15.79], [-7.89, 3.03, 6.59], [-6.57, -5.31, 8.97], [-7.88, 3.03, 11.26], [-6.6, -5.33, 13.44], [-8.38, 2.92, 16.22], [-6.58, -3.79, 6.59], [-1.32, 3.79, 8.97], [-6.57, -3.79, 11.26], [-1.32, 3.83, 13.46], [-6.55, -3.8, 15.45], [-7.89, -1.52, 6.59], [-2.63, 6.07, 8.97], [-7.88, -1.52, 11.26], [-2.59, 6.04, 13.55], [-7.38, -1.35, 16.26], [-2.64, 7.59, 6.59], [-1.32, -0.76, 8.97], [-2.63, 7.59, 11.26], [-1.31, -0.71, 13.56], [-2.57, 7.41, 15.72], [-2.93, 5.85, 29.2], [-7.53, -2.92, 29.25], [-6.88, -0.17, 29.25], [-7.2, -1.55, 27.04], [-2.65, 7.22, 27.06], [-5.19, -3.48, 27.06], [-6.55, -3.82, 24.86], [-1.97, 4.84, 24.86], [-5.87, -1.11, 24.86], [-2.93, 5.85, 22.67], [-7.6, -2.89, 22.69], [-6.81, -0.19, 22.68], [-7.2, -1.55, 20.52], [-2.63, 7.23, 20.47], [-5.23, -3.5, 20.46], [-6.54, -3.82, 18.18], [-2.03, 4.98, 18.38], [-5.88, -1.06, 18.39], [-4.91, -2.12, 29.2], [-5.56, 5.04, 29.25], [-2.28, -1.31, 29.25], [-2.61, -2.68, 27.04], [-4.62, -0.75, 27.06], [-3.22, 4.48, 27.06], [-4.57, 4.14, 24.86], [-3.94, -3.12, 24.86], [-3.9, 6.85, 24.86], [-4.9, -2.12, 22.66], [-5.62, 5.08, 22.68], [-2.21, -1.34, 22.69], [-2.6, -2.68, 20.49], [-4.6, -0.72, 20.5], [-3.24, 4.47, 20.5], [-4.56, 4.15, 18.28], [-3.93, -3.03, 18.38], [-3.89, 6.81, 18.17], [-6.22, 2.43, 29.2], [-4.25, 0.49, 29.25], [-3.59, 3.25, 29.25], [-3.92, 1.87, 27.04], [-5.94, 3.8, 27.06], [-1.9, -0.07, 27.06], [-3.26, -0.41, 24.86], [-5.25, 1.43, 24.86], [-2.58, 2.3, 24.86], [-6.22, 2.44, 22.67], [-4.3, 0.52, 22.68], [-3.53, 3.21, 22.68], [-3.93, 1.87, 20.49], [-5.91, 3.82, 20.5], [-1.93, -0.09, 20.5], [-3.27, -0.41, 18.28], [-5.27, 1.48, 18.16], [-2.59, 2.24, 18.38], [-1.62, 1.3, 29.2], [-8.85, 1.63, 29.25], [-5.56, -4.72, 29.25], [-5.89, -6.1, 27.04], [-1.34, 2.67, 27.06], [-6.5, 1.07, 27.06], [-7.86, 0.73, 24.86], [-0.65, 0.29, 24.86], [-7.18, 3.44, 24.86], [-1.62, 1.3, 22.66], [-8.9, 1.65, 22.68], [-5.49, -4.75, 22.69], [-5.89, -6.09, 20.51], [-1.3, 2.68, 20.46], [-6.52, 1.06, 20.47], [-7.86, 0.74, 18.25], [-0.66, 0.23, 18.39], [-7.11, 3.32, 18.38]], "relaxed_positions_A": [[-3.95, -3.79, 6.59], [-5.26, -3.04, 8.97], [-3.94, -3.79, 11.26], [-5.23, -3.04, 13.43], [-6.63, 4.8, 16.34], [-5.26, -1.52, 6.59], [-6.57, -0.76, 8.97], [-5.26, -1.52, 11.26], [-6.56, -0.79, 13.7], [-4.92, -1.92, 16.28], [-6.58, 0.76, 6.59], [-7.89, 1.52, 8.97], [-6.57, 0.76, 11.26], [-7.92, 1.54, 13.48], [-6.64, 0.97, 15.75], [-2.64, -1.52, 6.59], [-3.95, -0.76, 8.97], [-2.63, -1.52, 11.26], [-3.95, -0.79, 13.51], [-2.48, -1.44, 15.87], [-3.95, 0.76, 6.59], [-5.26, 1.52, 8.97], [-3.94, 0.76, 11.26], [-5.26, 1.52, 13.59], [-4.11, 0.55, 15.86], [-5.26, 3.03, 6.59], [-6.57, 3.79, 8.97], [-5.26, 3.03, 11.26], [-6.65, 3.76, 13.85], [-4.98, 2.94, 15.84], [-1.32, 0.76, 6.59], [-2.63, 1.52, 8.97], [-1.31, 0.76, 11.26], [-2.64, 1.59, 13.79], [-1.64, 1.05, 16.26], [-2.64, 3.03, 6.59], [-3.95, 3.79, 8.97], [-2.63, 3.03, 11.26], [-3.97, 3.81, 13.49], [-2.44, 3.48, 16.32], [-3.95, 5.31, 6.59], [-5.26, 6.07, 8.97], [-3.94, 5.31, 11.26], [-5.3, 6.05, 13.61], [-4.03, 5.35, 15.85], [-7.89, 3.03, 6.59], [-6.57, -5.31, 8.97], [-7.88, 3.03, 11.26], [-6.61, -5.32, 13.44], [-8.33, 2.93, 16.25], [-6.58, -3.79, 6.59], [-1.32, 3.79, 8.97], [-6.57, -3.79, 11.26], [-1.35, 3.83, 13.47], [-6.54, -3.81, 15.47], [-7.89, -1.52, 6.59], [-2.63, 6.07, 8.97], [-7.88, -1.52, 11.26], [-2.62, 6.04, 13.55], [-7.42, -1.39, 16.22], [-2.64, 7.59, 6.59], [-1.32, -0.76, 8.97], [-2.63, 7.59, 11.26], [-1.33, -0.7, 13.6], [-2.58, 7.45, 15.75], [-2.94, 5.85, 29.25], [-7.54, -2.92, 29.31], [-6.88, -0.16, 29.31], [-7.21, -1.54, 27.09], [-2.66, 7.22, 27.12], [-5.19, -3.48, 27.11], [-6.55, -3.82, 24.92], [-1.97, 4.85, 24.92], [-5.87, -1.11, 24.92], [-2.93, 5.85, 22.72], [-7.6, -2.89, 22.74], [-6.82, -0.19, 22.73], [-7.21, -1.55, 20.55], [-2.64, 7.23, 20.5], [-5.23, -3.5, 20.48], [-6.55, -3.82, 18.17], [-2.04, 5.03, 18.38], [-5.89, -1.06, 18.39], [-4.91, -2.11, 29.25], [-5.57, 5.05, 29.31], [-2.29, -1.3, 29.31], [-2.61, -2.68, 27.09], [-4.63, -0.74, 27.12], [-3.22, 4.49, 27.11], [-4.58, 4.15, 24.92], [-3.94, -3.12, 24.92], [-3.9, 6.86, 24.92], [-4.91, -2.12, 22.71], [-5.63, 5.08, 22.72], [-2.22, -1.34, 22.73], [-2.6, -2.68, 20.52], [-4.61, -0.72, 20.53], [-3.23, 4.46, 20.53], [-4.56, 4.14, 18.34], [-3.94, -3.02, 18.4], [-3.89, 6.81, 18.13], [-6.22, 2.44, 29.25], [-4.25, 0.5, 29.31], [-3.6, 3.25, 29.31], [-3.93, 1.87, 27.09], [-5.94, 3.81, 27.12], [-1.91, -0.06, 27.11], [-3.27, -0.4, 24.92], [-5.26, 1.43, 24.92], [-2.59, 2.31, 24.92], [-6.23, 2.44, 22.72], [-4.31, 0.53, 22.73], [-3.53, 3.21, 22.72], [-3.93, 1.87, 20.53], [-5.92, 3.83, 20.53], [-1.93, -0.09, 20.54], [-3.28, -0.41, 18.34], [-5.26, 1.49, 18.12], [-2.58, 2.2, 18.4], [-1.63, 1.3, 29.25], [-8.85, 1.64, 29.31], [-5.57, -4.71, 29.31], [-5.9, -6.09, 27.09], [-1.34, 2.67, 27.12], [-6.51, 1.08, 27.11], [-7.86, 0.73, 24.92], [-0.66, 0.3, 24.92], [-7.19, 3.44, 24.92], [-1.62, 1.31, 22.71], [-8.91, 1.66, 22.72], [-5.5, -4.75, 22.74], [-5.89, -6.09, 20.55], [-1.3, 2.69, 20.48], [-6.52, 1.07, 20.5], [-7.86, 0.75, 18.3], [-0.66, 0.25, 18.39], [-7.11, 3.29, 18.39]], "largest_force_eV_per_A": 0.045}, "run_times": ["structure search with the learned potential PET-MAD and D3 (137 atoms): 185 s on 16 vCPUs (AMD EPYC).", "r²SCAN+rVV10 relaxation of a slab in our DFT code, 3 runs (65 to 137 atoms): 42 to 267 s each on 16 vCPUs (Intel Xeon).", "r²SCAN+rVV10 single point of a slab in our DFT code, 3 runs (65 to 137 atoms): 64 to 485 s each on 16 vCPUs (Intel Xeon)."]}